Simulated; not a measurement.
{"series": "NH₂, at the dangling bond that H106 leaves in a stack of SiO₂ on Si(001) (model 3), and in stacks of the same bonding, by the channel's share of Ge", "what_changes": "the channel's share of Ge", "about": "These values are gathered from the members' own records, and the series may have further members that aren't given here. A pair of members is compared in the methods that have both. The methods disagree on it if two put it in opposite orders, each by more than any stated margin, and it's otherwise too close to tell if one is within that margin. Signs are counted likewise. A percentage is null where the mean size is within the margin. Agreement between methods doesn't show that they're right.", "quantities": [{"quantity": "the binding energy against the free atoms or radicals, in eV, with the Fermi level at mid-gap in the material that each member names", "methods_and_checks": [{"for": ["0%: a dangling bond on Si, backed by three Si (a centre of the Pb family), with Si"], "about": "Plane-wave PAW DFT, with waves that fade out about a cutoff of 510 eV and end at 561, the one k-point (¼, ¼, ¼) and 0.01 eV of Gaussian smearing. The meta-GGA r²SCAN and the screened hybrid HSE06 each relaxed all the atoms, at a fixed lattice. The learned potential PET-MAD proposed the forms. Each defect is in its lowest held charge, and a group such as OH is whole unless a note says otherwise. A layer's band edges are calculated apart, in the same functional on a k-mesh, and lined up by the potential at its inner atoms. They are the bulk material's, and lack a thin layer's confinement, though a monolayer's are those of the lone sheet. A crystal's have r²SCAN's shift from spin–orbit coupling, which nothing else has, and a glass's lie in the tails of its bands. Against 10 measured activation energies of H₂'s reaction with dangling bonds and of the H's loss, with zero-point terms, HSE06 was 0.35 eV off on average (16% of their size). That missed our marks, but beat predicting no change between like cases. The others' mean misses were: HISS 0.36 eV (17%), r²SCAN 0.39 eV (18%). At the Si and Ge of a channel, its barriers counted from H₂ in the gas were on average 0.33 eV too low (21%), and its energies to free an H atom 0.48 eV too high (18%). Some of the measured barriers count from H₂ dissolved in the oxide, which could move that first error by 0.1 eV (6%) either way. Those are all in Si, SiGe, SiC or SiO₂, and no other material's, passivant's or step's energy was checked. r²SCAN's anharmonic X–H stretches were on average 2.6% from 12 measured ones, some of them on free surfaces. That failed our check, as it did no better between like cases than predicting no change. Against 10 measured levels of dangling bonds at Si and SiC under SiO₂, HSE06 was 0.58 eV off on average (28% of the gap). That failed our check, as it did no better between like cases than predicting no change. On Si its +1/0 levels were on average 0.31 eV too low (28%), and its 0/−1 levels 0.13 eV too high (12%). On SiC those of a C adatom over a second-layer C, which may not be the measured centre, were 2.01 eV too high (62%). Against 46 measured levels of main-group defects in bulk crystals, placed in the middle of such stacks' channels, HSE06 gave a value for 43, and was 0.13 eV off on average (7% of the gap). That missed our marks, but beat predicting no change between like cases. Against 24 measured levels of transition metals placed likewise, HSE06 was 0.18 eV off on average (13% of the gap). That passed our check. Against 9 measured levels in insulators, which are less surely assigned, HSE06 gave a value for 7, and was 0.54 eV off on average (8% of the insulator's calculated gap), mostly too low. That missed our marks, but beat predicting no change between like cases. Against 36 measured valence offsets at insulators, HSE06 was 0.73 eV off on average (36% of their size), mostly too low. That missed our marks, but beat predicting no change between like cases. HSE06's isotropic hyperfine couplings were a median of 22% from 9 measured ones. That missed our marks, but beat predicting no change between like cases. For SiO₂ on Si(001) (model 3), the HSE06 barrier for holes from Si into amorphous SiO₂, as a mean over its interfaces, is 0.69 eV (15%) under the median of 4 laboratories' measurements. For SiO₂ on Si(001) (model 3), the HSE06 barrier for electrons from the valence edge of Si into amorphous SiO₂, as a mean over its interfaces, is 0.55 eV (13%) under the median of 2 laboratories' measurements. On SiO₂ on Si(001) (model 3): The disorder of so small a cell leaves a built-in field of about 0.5 V/nm in the film, in HSE06, which shifts its levels with depth."}, {"for": ["25%: a dangling bond on Si, backed by two Si and one Ge (a centre of the Pb family), with Si₀.₇₅Ge₀.₂₅"], "about": "Plane-wave PAW DFT, with waves that fade out about a cutoff of 510 eV and end at 561, the one k-point (¼, ¼, ¼) and 0.01 eV of Gaussian smearing. The meta-GGA r²SCAN and the screened hybrid HSE06 each relaxed all the atoms, at a fixed lattice. The learned potential PET-MAD proposed the forms. Each defect is in its lowest held charge, and a group such as OH is whole unless a note says otherwise. A layer's band edges are calculated apart, in the same functional on a k-mesh, and lined up by the potential at its inner atoms. They are the bulk material's, and lack a thin layer's confinement, though a monolayer's are those of the lone sheet. A crystal's have r²SCAN's shift from spin–orbit coupling, which nothing else has, and a glass's lie in the tails of its bands. Against 10 measured activation energies of H₂'s reaction with dangling bonds and of the H's loss, with zero-point terms, HSE06 was 0.35 eV off on average (16% of their size). That missed our marks, but beat predicting no change between like cases. The others' mean misses were: HISS 0.36 eV (17%), r²SCAN 0.39 eV (18%). At the Si and Ge of a channel, its barriers counted from H₂ in the gas were on average 0.33 eV too low (21%), and its energies to free an H atom 0.48 eV too high (18%). Some of the measured barriers count from H₂ dissolved in the oxide, which could move that first error by 0.1 eV (6%) either way. Those are all in Si, SiGe, SiC or SiO₂, and no other material's, passivant's or step's energy was checked. r²SCAN's anharmonic X–H stretches were on average 2.6% from 12 measured ones, some of them on free surfaces. That failed our check, as it did no better between like cases than predicting no change. Against 10 measured levels of dangling bonds at Si and SiC under SiO₂, HSE06 was 0.58 eV off on average (28% of the gap). That failed our check, as it did no better between like cases than predicting no change. On Si its +1/0 levels were on average 0.31 eV too low (28%), and its 0/−1 levels 0.13 eV too high (12%). On SiC those of a C adatom over a second-layer C, which may not be the measured centre, were 2.01 eV too high (62%). Against 46 measured levels of main-group defects in bulk crystals, placed in the middle of such stacks' channels, HSE06 gave a value for 43, and was 0.13 eV off on average (7% of the gap). That missed our marks, but beat predicting no change between like cases. Against 24 measured levels of transition metals placed likewise, HSE06 was 0.18 eV off on average (13% of the gap). That passed our check. Against 9 measured levels in insulators, which are less surely assigned, HSE06 gave a value for 7, and was 0.54 eV off on average (8% of the insulator's calculated gap), mostly too low. That missed our marks, but beat predicting no change between like cases. Against 36 measured valence offsets at insulators, HSE06 was 0.73 eV off on average (36% of their size), mostly too low. That missed our marks, but beat predicting no change between like cases. HSE06's isotropic hyperfine couplings were a median of 22% from 9 measured ones. That missed our marks, but beat predicting no change between like cases. On SiO₂ on strained Si₀.₇₅Ge₀.₂₅(001): The disorder of so small a cell leaves a built-in field of about 0.5 V/nm in the film, in HSE06, which shifts its levels with depth. The alloy's order has two planes of pure Si and two of half Ge in turn, which a trend with depth will follow. The three planes beside interface 2 have no Ge."}, {"for": ["50%: a dangling bond on Si, backed by two Si and one Ge (a centre of the Pb family), with Si₀.₅Ge₀.₅"], "about": "Plane-wave PAW DFT, with waves that fade out about a cutoff of 510 eV and end at 561, the one k-point (¼, ¼, ¼) and 0.01 eV of Gaussian smearing. The meta-GGA r²SCAN and the screened hybrid HSE06 each relaxed all the atoms, at a fixed lattice. The learned potential PET-MAD proposed the forms. Each defect is in its lowest held charge, and a group such as OH is whole unless a note says otherwise. A layer's band edges are calculated apart, in the same functional on a k-mesh, and lined up by the potential at its inner atoms. They are the bulk material's, and lack a thin layer's confinement, though a monolayer's are those of the lone sheet. A crystal's have r²SCAN's shift from spin–orbit coupling, which nothing else has, and a glass's lie in the tails of its bands. Against 10 measured activation energies of H₂'s reaction with dangling bonds and of the H's loss, with zero-point terms, HSE06 was 0.35 eV off on average (16% of their size). That missed our marks, but beat predicting no change between like cases. The others' mean misses were: HISS 0.36 eV (17%), r²SCAN 0.39 eV (18%). At the Si and Ge of a channel, its barriers counted from H₂ in the gas were on average 0.33 eV too low (21%), and its energies to free an H atom 0.48 eV too high (18%). Some of the measured barriers count from H₂ dissolved in the oxide, which could move that first error by 0.1 eV (6%) either way. Those are all in Si, SiGe, SiC or SiO₂, and no other material's, passivant's or step's energy was checked. r²SCAN's anharmonic X–H stretches were on average 2.6% from 12 measured ones, some of them on free surfaces. That failed our check, as it did no better between like cases than predicting no change. Against 10 measured levels of dangling bonds at Si and SiC under SiO₂, HSE06 was 0.58 eV off on average (28% of the gap). That failed our check, as it did no better between like cases than predicting no change. On Si its +1/0 levels were on average 0.31 eV too low (28%), and its 0/−1 levels 0.13 eV too high (12%). On SiC those of a C adatom over a second-layer C, which may not be the measured centre, were 2.01 eV too high (62%). Against 46 measured levels of main-group defects in bulk crystals, placed in the middle of such stacks' channels, HSE06 gave a value for 43, and was 0.13 eV off on average (7% of the gap). That missed our marks, but beat predicting no change between like cases. Against 24 measured levels of transition metals placed likewise, HSE06 was 0.18 eV off on average (13% of the gap). That passed our check. Against 9 measured levels in insulators, which are less surely assigned, HSE06 gave a value for 7, and was 0.54 eV off on average (8% of the insulator's calculated gap), mostly too low. That missed our marks, but beat predicting no change between like cases. Against 36 measured valence offsets at insulators, HSE06 was 0.73 eV off on average (36% of their size), mostly too low. That missed our marks, but beat predicting no change between like cases. HSE06's isotropic hyperfine couplings were a median of 22% from 9 measured ones. That missed our marks, but beat predicting no change between like cases. For SiO₂ on strained Si₀.₅Ge₀.₅(001), the HSE06 barrier for electrons from Si₀.₅Ge₀.₅ into amorphous SiO₂, as a mean over its interfaces, is 0.70 eV (23%) under one laboratory's measurement. On SiO₂ on strained Si₀.₅Ge₀.₅(001): The disorder of so small a cell leaves a built-in field of about 0.5 V/nm in the film, in HSE06, which shifts its levels with depth."}], "members": [{"member": "0%: a dangling bond on Si, backed by three Si (a centre of the Pb family), with Si", "note": "The stack was built round an H atom at this site, so a larger passivant may have less room than one that was there as the insulator grew.", "HSE06": 3.69, "HISS": 3.78, "r²SCAN": 3.71}, {"member": "25%: a dangling bond on Si, backed by two Si and one Ge (a centre of the Pb family), with Si₀.₇₅Ge₀.₂₅", "note": "The stack was built round an H atom at this site, so a larger passivant may have less room than one that was there as the insulator grew.", "HSE06": 3.7, "HISS": 3.8, "r²SCAN": 3.72}, {"member": "50%: a dangling bond on Si, backed by two Si and one Ge (a centre of the Pb family), with Si₀.₅Ge₀.₅", "note": "At mid-gap HSE06 has the charge −1 when bare, and 0 with the passivant. The stack was built round an H atom at this site, so a larger passivant may have less room than one that was there as the insulator grew.", "HSE06": 3.62, "HISS": 3.79, "r²SCAN": 3.59}], "agreement": {"margin": 0.05, "all methods": {"on_each_member's_sign": {"agree": 3, "disagree": 0}, "on_each_pair's_order": {"agree": 0, "disagree": 0, "too_close_to_tell": 3}}, "HISS against HSE06": {"on_each_member's_sign": {"agree": 3, "disagree": 0}, "on_each_pair's_order": {"agree": 0, "disagree": 0, "too_close_to_tell": 3}, "mean_difference": 0.12, "mean_absolute_difference_as_percent_of_the_mean_size": 3.3, "mean_absolute_difference_in_changes_between_members_as_percent_of_their_mean_size": 100.0}, "r²SCAN against HSE06": {"on_each_member's_sign": {"agree": 3, "disagree": 0}, "on_each_pair's_order": {"agree": 2, "disagree": 0, "too_close_to_tell": 1}, "mean_difference": 0.00333, "mean_absolute_difference_as_percent_of_the_mean_size": 0.6, "mean_absolute_difference_in_changes_between_members_as_percent_of_their_mean_size": 62.5}}}, {"quantity": "the energy that passivation takes up, in eV, with atoms exchanged with their elements and the Fermi level at mid-gap in the material that each member names", "methods_and_checks": [{"for": ["0%: a dangling bond on Si, backed by three Si (a centre of the Pb family), with Si"], "about": "Plane-wave PAW DFT, with waves that fade out about a cutoff of 510 eV and end at 561, the one k-point (¼, ¼, ¼) and 0.01 eV of Gaussian smearing. The meta-GGA r²SCAN and the screened hybrid HSE06 each relaxed all the atoms, at a fixed lattice. The learned potential PET-MAD proposed the forms. Each defect is in its lowest held charge, and a group such as OH is whole unless a note says otherwise. A layer's band edges are calculated apart, in the same functional on a k-mesh, and lined up by the potential at its inner atoms. They are the bulk material's, and lack a thin layer's confinement, though a monolayer's are those of the lone sheet. A crystal's have r²SCAN's shift from spin–orbit coupling, which nothing else has, and a glass's lie in the tails of its bands. Against 10 measured activation energies of H₂'s reaction with dangling bonds and of the H's loss, with zero-point terms, HSE06 was 0.35 eV off on average (16% of their size). That missed our marks, but beat predicting no change between like cases. The others' mean misses were: HISS 0.36 eV (17%), r²SCAN 0.39 eV (18%). At the Si and Ge of a channel, its barriers counted from H₂ in the gas were on average 0.33 eV too low (21%), and its energies to free an H atom 0.48 eV too high (18%). Some of the measured barriers count from H₂ dissolved in the oxide, which could move that first error by 0.1 eV (6%) either way. Those are all in Si, SiGe, SiC or SiO₂, and no other material's, passivant's or step's energy was checked. r²SCAN's anharmonic X–H stretches were on average 2.6% from 12 measured ones, some of them on free surfaces. That failed our check, as it did no better between like cases than predicting no change. Against 10 measured levels of dangling bonds at Si and SiC under SiO₂, HSE06 was 0.58 eV off on average (28% of the gap). That failed our check, as it did no better between like cases than predicting no change. On Si its +1/0 levels were on average 0.31 eV too low (28%), and its 0/−1 levels 0.13 eV too high (12%). On SiC those of a C adatom over a second-layer C, which may not be the measured centre, were 2.01 eV too high (62%). Against 46 measured levels of main-group defects in bulk crystals, placed in the middle of such stacks' channels, HSE06 gave a value for 43, and was 0.13 eV off on average (7% of the gap). That missed our marks, but beat predicting no change between like cases. Against 24 measured levels of transition metals placed likewise, HSE06 was 0.18 eV off on average (13% of the gap). That passed our check. Against 9 measured levels in insulators, which are less surely assigned, HSE06 gave a value for 7, and was 0.54 eV off on average (8% of the insulator's calculated gap), mostly too low. That missed our marks, but beat predicting no change between like cases. Against 36 measured valence offsets at insulators, HSE06 was 0.73 eV off on average (36% of their size), mostly too low. That missed our marks, but beat predicting no change between like cases. HSE06's isotropic hyperfine couplings were a median of 22% from 9 measured ones. That missed our marks, but beat predicting no change between like cases. For SiO₂ on Si(001) (model 3), the HSE06 barrier for holes from Si into amorphous SiO₂, as a mean over its interfaces, is 0.69 eV (15%) under the median of 4 laboratories' measurements. For SiO₂ on Si(001) (model 3), the HSE06 barrier for electrons from the valence edge of Si into amorphous SiO₂, as a mean over its interfaces, is 0.55 eV (13%) under the median of 2 laboratories' measurements. On SiO₂ on Si(001) (model 3): The disorder of so small a cell leaves a built-in field of about 0.5 V/nm in the film, in HSE06, which shifts its levels with depth."}, {"for": ["25%: a dangling bond on Si, backed by two Si and one Ge (a centre of the Pb family), with Si₀.₇₅Ge₀.₂₅"], "about": "Plane-wave PAW DFT, with waves that fade out about a cutoff of 510 eV and end at 561, the one k-point (¼, ¼, ¼) and 0.01 eV of Gaussian smearing. The meta-GGA r²SCAN and the screened hybrid HSE06 each relaxed all the atoms, at a fixed lattice. The learned potential PET-MAD proposed the forms. Each defect is in its lowest held charge, and a group such as OH is whole unless a note says otherwise. A layer's band edges are calculated apart, in the same functional on a k-mesh, and lined up by the potential at its inner atoms. They are the bulk material's, and lack a thin layer's confinement, though a monolayer's are those of the lone sheet. A crystal's have r²SCAN's shift from spin–orbit coupling, which nothing else has, and a glass's lie in the tails of its bands. Against 10 measured activation energies of H₂'s reaction with dangling bonds and of the H's loss, with zero-point terms, HSE06 was 0.35 eV off on average (16% of their size). That missed our marks, but beat predicting no change between like cases. The others' mean misses were: HISS 0.36 eV (17%), r²SCAN 0.39 eV (18%). At the Si and Ge of a channel, its barriers counted from H₂ in the gas were on average 0.33 eV too low (21%), and its energies to free an H atom 0.48 eV too high (18%). Some of the measured barriers count from H₂ dissolved in the oxide, which could move that first error by 0.1 eV (6%) either way. Those are all in Si, SiGe, SiC or SiO₂, and no other material's, passivant's or step's energy was checked. r²SCAN's anharmonic X–H stretches were on average 2.6% from 12 measured ones, some of them on free surfaces. That failed our check, as it did no better between like cases than predicting no change. Against 10 measured levels of dangling bonds at Si and SiC under SiO₂, HSE06 was 0.58 eV off on average (28% of the gap). That failed our check, as it did no better between like cases than predicting no change. On Si its +1/0 levels were on average 0.31 eV too low (28%), and its 0/−1 levels 0.13 eV too high (12%). On SiC those of a C adatom over a second-layer C, which may not be the measured centre, were 2.01 eV too high (62%). Against 46 measured levels of main-group defects in bulk crystals, placed in the middle of such stacks' channels, HSE06 gave a value for 43, and was 0.13 eV off on average (7% of the gap). That missed our marks, but beat predicting no change between like cases. Against 24 measured levels of transition metals placed likewise, HSE06 was 0.18 eV off on average (13% of the gap). That passed our check. Against 9 measured levels in insulators, which are less surely assigned, HSE06 gave a value for 7, and was 0.54 eV off on average (8% of the insulator's calculated gap), mostly too low. That missed our marks, but beat predicting no change between like cases. Against 36 measured valence offsets at insulators, HSE06 was 0.73 eV off on average (36% of their size), mostly too low. That missed our marks, but beat predicting no change between like cases. HSE06's isotropic hyperfine couplings were a median of 22% from 9 measured ones. That missed our marks, but beat predicting no change between like cases. On SiO₂ on strained Si₀.₇₅Ge₀.₂₅(001): The disorder of so small a cell leaves a built-in field of about 0.5 V/nm in the film, in HSE06, which shifts its levels with depth. The alloy's order has two planes of pure Si and two of half Ge in turn, which a trend with depth will follow. The three planes beside interface 2 have no Ge."}, {"for": ["50%: a dangling bond on Si, backed by two Si and one Ge (a centre of the Pb family), with Si₀.₅Ge₀.₅"], "about": "Plane-wave PAW DFT, with waves that fade out about a cutoff of 510 eV and end at 561, the one k-point (¼, ¼, ¼) and 0.01 eV of Gaussian smearing. The meta-GGA r²SCAN and the screened hybrid HSE06 each relaxed all the atoms, at a fixed lattice. The learned potential PET-MAD proposed the forms. Each defect is in its lowest held charge, and a group such as OH is whole unless a note says otherwise. A layer's band edges are calculated apart, in the same functional on a k-mesh, and lined up by the potential at its inner atoms. They are the bulk material's, and lack a thin layer's confinement, though a monolayer's are those of the lone sheet. A crystal's have r²SCAN's shift from spin–orbit coupling, which nothing else has, and a glass's lie in the tails of its bands. Against 10 measured activation energies of H₂'s reaction with dangling bonds and of the H's loss, with zero-point terms, HSE06 was 0.35 eV off on average (16% of their size). That missed our marks, but beat predicting no change between like cases. The others' mean misses were: HISS 0.36 eV (17%), r²SCAN 0.39 eV (18%). At the Si and Ge of a channel, its barriers counted from H₂ in the gas were on average 0.33 eV too low (21%), and its energies to free an H atom 0.48 eV too high (18%). Some of the measured barriers count from H₂ dissolved in the oxide, which could move that first error by 0.1 eV (6%) either way. Those are all in Si, SiGe, SiC or SiO₂, and no other material's, passivant's or step's energy was checked. r²SCAN's anharmonic X–H stretches were on average 2.6% from 12 measured ones, some of them on free surfaces. That failed our check, as it did no better between like cases than predicting no change. Against 10 measured levels of dangling bonds at Si and SiC under SiO₂, HSE06 was 0.58 eV off on average (28% of the gap). That failed our check, as it did no better between like cases than predicting no change. On Si its +1/0 levels were on average 0.31 eV too low (28%), and its 0/−1 levels 0.13 eV too high (12%). On SiC those of a C adatom over a second-layer C, which may not be the measured centre, were 2.01 eV too high (62%). Against 46 measured levels of main-group defects in bulk crystals, placed in the middle of such stacks' channels, HSE06 gave a value for 43, and was 0.13 eV off on average (7% of the gap). That missed our marks, but beat predicting no change between like cases. Against 24 measured levels of transition metals placed likewise, HSE06 was 0.18 eV off on average (13% of the gap). That passed our check. Against 9 measured levels in insulators, which are less surely assigned, HSE06 gave a value for 7, and was 0.54 eV off on average (8% of the insulator's calculated gap), mostly too low. That missed our marks, but beat predicting no change between like cases. Against 36 measured valence offsets at insulators, HSE06 was 0.73 eV off on average (36% of their size), mostly too low. That missed our marks, but beat predicting no change between like cases. HSE06's isotropic hyperfine couplings were a median of 22% from 9 measured ones. That missed our marks, but beat predicting no change between like cases. For SiO₂ on strained Si₀.₅Ge₀.₅(001), the HSE06 barrier for electrons from Si₀.₅Ge₀.₅ into amorphous SiO₂, as a mean over its interfaces, is 0.70 eV (23%) under one laboratory's measurement. On SiO₂ on strained Si₀.₅Ge₀.₅(001): The disorder of so small a cell leaves a built-in field of about 0.5 V/nm in the film, in HSE06, which shifts its levels with depth."}], "members": [{"member": "0%: a dangling bond on Si, backed by three Si (a centre of the Pb family), with Si", "note": "The stack was built round an H atom at this site, so a larger passivant may have less room than one that was there as the insulator grew.", "HSE06": -2.21, "HISS": -2.43, "r²SCAN": -2.23}, {"member": "25%: a dangling bond on Si, backed by two Si and one Ge (a centre of the Pb family), with Si₀.₇₅Ge₀.₂₅", "note": "The stack was built round an H atom at this site, so a larger passivant may have less room than one that was there as the insulator grew.", "HSE06": -2.22, "HISS": -2.45, "r²SCAN": -2.24}, {"member": "50%: a dangling bond on Si, backed by two Si and one Ge (a centre of the Pb family), with Si₀.₅Ge₀.₅", "note": "At mid-gap HSE06 has the charge −1 when bare, and 0 with the passivant. The stack was built round an H atom at this site, so a larger passivant may have less room than one that was there as the insulator grew.", "HSE06": -2.14, "HISS": -2.44, "r²SCAN": -2.11}], "agreement": {"margin": 0.05, "all methods": {"on_each_member's_sign": {"agree": 3, "disagree": 0}, "on_each_pair's_order": {"agree": 0, "disagree": 0, "too_close_to_tell": 3}}, "HISS against HSE06": {"on_each_member's_sign": {"agree": 3, "disagree": 0}, "on_each_pair's_order": {"agree": 0, "disagree": 0, "too_close_to_tell": 3}, "mean_difference": -0.25, "mean_absolute_difference_as_percent_of_the_mean_size": 11.4, "mean_absolute_difference_in_changes_between_members_as_percent_of_their_mean_size": 100.0}, "r²SCAN against HSE06": {"on_each_member's_sign": {"agree": 3, "disagree": 0}, "on_each_pair's_order": {"agree": 2, "disagree": 0, "too_close_to_tell": 1}, "mean_difference": -0.00333, "mean_absolute_difference_as_percent_of_the_mean_size": 1.1, "mean_absolute_difference_in_changes_between_members_as_percent_of_their_mean_size": 62.5}}}]}